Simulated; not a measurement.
{"formula": "NiAuF", "space_group": "Pmn2_1", "property": "band gap", "method": {"name": "HSE06, without phonons or spin–orbit coupling", "program": "dft", "known_error": "In our tests HSE06 left no gap in two magnets that are measured to have one of about 1 eV or more."}, "notes": ["The calculation keeps the crystal's symmetry, so it could miss a gap that needs orbitals or charges to order, or atoms to pair.", "The remaining notes are on the crystal's structure and ground state.", "Without a U, r²SCAN can turn an insulating oxide or halide with moments into a metal.", "r²SCAN can give a metal moments that are too large, or that the real one lacks, and can choose the wrong order."], "values": {"band_gap_eV": 0.0}, "structure": {"cell": {"a": 2.846, "b": 6.611, "c": 4.603}, "sites": [["Ni", "2a", 0, 0.1862, 0], ["Au", "2a", 0, 0.5701, 0.1838], ["F", "2a", 0, 0.9452, 0.7409]], "relaxed_in": "r²SCAN", "starting_structure": "a calculated one from the Alexandria database"}, "ground_state": {"method": "r²SCAN", "program": "dft", "energy_above_hull_meV_per_atom": 266, "band_gap_eV": 0.0, "band_gap_with_spin_orbit_eV": 0.0, "magnetic_order": "antiferromagnetic"}, "run_times": {"this_property": ["HSE06 single point with band energies, 2 runs (6 atoms, 216 k-points, spin-polarised): 4.9 min (bands at 8 k-points) and 6.3 min (bands at 10 k-points) on 16 vCPUs (AMD EPYC).", "PBEsol+U single point, 2 runs (6 atoms, 32 k-points, spin-polarised): 7 to 8 s each on 4 vCPUs (AMD EPYC).", "PBEsol+U search for the lowest filling of the orbitals (6 atoms, 32 k-points, spin-polarised, light settings): 26 s on 4 vCPUs (AMD EPYC).", "Together these used 3.0 vCPU-hours."]}}